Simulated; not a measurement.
{"formula": "CsYScI6", "space_group": "C2", "property": "effective masses", "method": {"name": "r²SCAN+rVV10 without spin–orbit coupling or phonons, as the bare bands' conductivity masses, averaged over each edge's carriers at 300 K", "program": "The DFT code and BoltzTraP2 26.3.1"}, "notes": ["A carrier's mass is the harmonic mean over directions.", "The distance to the next band is the least at one k-point, among the states within 0.1 eV of the edge.", "The moments are held in their order, which a real crystal may have lost at 300 K. Another order, even of nearly the same energy, can halve or double a heavy mass.", "Values are capped at 50 mₑ. A heavier mass is only rough, and the interpolation's noise can make it far too light.", "The remaining notes are on the crystal's structure and ground state.", "Without a U, the gap in r²SCAN+rVV10 of a compound with moments on an open d shell can be several times too narrow.", "r²SCAN+rVV10 can choose the wrong magnetic order, or give one to a crystal that really has none."], "caution": "Some of these results are doubtful; see the notes after them.", "structure": {"cell": {"a": 7.501, "b": 12.723, "c": 9.012, "beta": 93.28}, "sites": [["Cs", "2a", 0, 0, 0], ["Y", "2b", 0, 0.6496, 0.5], ["Sc", "2b", 0, 0.35, 0.5], ["I", "4c", 0.13, 0.4955, 0.2793], ["I", "4c", 0.1544, 0.1775, 0.3143], ["I", "4c", 0.1645, 0.8282, 0.3182]], "relaxed_in": "r²SCAN+rVV10", "starting_structure": "a calculated one from the Alexandria database"}, "values": {"electron_mass_mₑ": 3.9, "electron_masses_by_direction_mₑ": {"along a": 1.5, "along b": 15, "normal to the ab plane": 40}, "electron_density_of_states_mass_mₑ": 4.3, "effective_density_of_conduction_states_at_300_K_per_cm3": 2.2e+20, "distance_to_the_next_conduction_band_of_its_spin_eV": 0.05, "hole_mass_mₑ": 13, "hole_masses_by_direction_mₑ": {"along b": 4.6, "at 19° from [10−1]": "over 50", "at 8° from [101]": "over 50"}, "hole_density_of_states_mass_mₑ": 11, "effective_density_of_valence_states_at_300_K_per_cm3": 8.9e+20, "distance_to_the_next_valence_band_of_its_spin_eV": 2.45}, "ground_state": {"method": "r²SCAN+rVV10", "program": "dft", "energy_above_hull_meV_per_atom": 61, "magnetic_order": "antiferromagnetic"}, "notes_on_the_results": {"notes": ["Holes: 4.64 mₑ along b, 93 at 19° from [10−1] and 170 at 8° from [101], with a harmonic mean of 12.9. Their density-of-states mass, with all bands and valleys, is 10.8 mₑ. At the edge's own wavevector, the next band of its spin lies 2.73 eV lower. Among the states within 0.1 eV of the edge, that vertical distance falls to about 2.45 eV.", "The gap of these bands, 0.80 eV, is well under HSE06's, 1.58, so their edges may be other states than the real ones, or have other shapes.", "The magnetic cell is twice as large as the crystal's primitive cell. That folds the bands, so the next band can be the same one, brought from another wavevector."], "on_the_method": {"known_error": "We have no test on magnets or on bands as narrow as its electrons' and holes', whose masses depend strongly on the functional, and whose real carriers often hop as small polarons."}}, "run_times": {"this_property": ["r²SCAN+rVV10 single point with band energies, 6 runs (18 atoms, 45 k-points, spin-polarised): from 25 s (bands at 1 k-point) to 8.9 min (bands at 320 k-points) on 16 vCPUs (Intel Xeon), summing to 23 min.", "BoltzTraP2, band interpolation and Boltzmann transport (18 atoms, 12 bands, 162 irreducible k-points): 4 s on 4 vCPUs (AMD EPYC).", "Together these used 6.0 vCPU-hours."]}}